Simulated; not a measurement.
{"formula": "Ti3Ni12Zn", "space_group": "P4/mmm", "property": "electric field gradients and quadrupole couplings", "method": {"name": "r²SCAN", "program": "our DFT code", "known_error": "In our tests on 74 crystals, none a known magnet or with a U, 83 quadrupole couplings lay typically 10% from the measured ones, but small ones can be far off, and in four salts with nearly degenerate d orbitals Fe's Mössbauer splittings were mostly 1.6 to 3 times too large."}, "notes": ["The gradients are for atoms at rest. Vzz is the tensor's principal value of largest size. A coupling is the size of eQVzz/h, for the isotope's tabulated quadrupole moment Q (Stone, IAEA, INDC(NDS)-0833, 2021). A site's number counts its element's sites in the structure's order.", "The gradients are those of the magnetic state, whose order, uneven filling of the orbitals or slight distortion can give a site a gradient or an asymmetry that the structure's symmetry forbids. Where it makes a site's atoms differ, the largest is given. An NQR line leaves out the hyperfine field of that order, which would split it.", "The remaining notes are on the crystal's structure and ground state.", "r²SCAN can give a metal moments that are too large, or that the real one lacks, and can choose the wrong order."], "caution": "Some of these results are doubtful; see the notes after them.", "values": {"sites": {"Ti1": {"Vzz_1e21_V_per_m2": 0.03}, "Ti2": {"Vzz_1e21_V_per_m2": 0.15, "asymmetry": 0.0, "isotope": "49Ti", "quadrupole_coupling_size_MHz": 0.891, "highest_NQR_line_MHz": 0.191}, "Ni1": {"Vzz_1e21_V_per_m2": -3.51, "asymmetry": 0.0, "isotope": "61Ni", "quadrupole_coupling_size_MHz": 13.8, "highest_NQR_line_MHz": 6.88}, "Ni2": {"Vzz_1e21_V_per_m2": 2.33, "asymmetry": 0.0, "isotope": "61Ni", "quadrupole_coupling_size_MHz": 9.11, "highest_NQR_line_MHz": 4.56}, "Ni3": {"Vzz_1e21_V_per_m2": -3.78, "asymmetry": 0.0, "isotope": "61Ni", "quadrupole_coupling_size_MHz": 14.8, "highest_NQR_line_MHz": 7.4}, "Ni4": {"Vzz_1e21_V_per_m2": -3.13, "asymmetry": 0.07, "isotope": "61Ni", "quadrupole_coupling_size_MHz": 12.3, "highest_NQR_line_MHz": 6.13}, "Ni5": {"Vzz_1e21_V_per_m2": -1.9, "asymmetry": 0.34, "isotope": "61Ni", "quadrupole_coupling_size_MHz": 7.44, "highest_NQR_line_MHz": 3.79}, "Zn": {"Vzz_1e21_V_per_m2": 0.25, "asymmetry": 0.0, "Vzz_axis": "along c", "isotope": "67Zn", "quadrupole_coupling_size_MHz": 0.746, "highest_NQR_line_MHz": 0.224}}}, "structure": {"cell": {"a": 3.567, "c": 14.185}, "sites": [["Ti", "1a", 0, 0, 0], ["Ti", "2g", 0, 0, 0.2544], ["Ni", "1c", 0.5, 0.5, 0], ["Ni", "1d", 0.5, 0.5, 0.5], ["Ni", "2h", 0.5, 0.5, 0.2506], ["Ni", "4i", 0, 0.5, 0.1254], ["Ni", "4i", 0, 0.5, 0.3769], ["Zn", "1b", 0, 0, 0.5]], "relaxed_in": "r²SCAN", "starting_structure": "a calculated one from the Alexandria database"}, "ground_state": {"method": "r²SCAN", "program": "our DFT code", "energy_above_hull_meV_per_atom": 0, "magnetic_order": "ferromagnetic", "kind_of_order_is_decided_in_this_method": false}, "notes_on_the_results": {"notes": ["The gradient at Ni1, Ni2, Ni3, Ni4 and Ni5 is less sure than the known error says. In our repeats of gradients over 0.3 × 10²¹ V/m² that passed our other checks, our DFT code's and VASP's sizes differed by over a quarter at 17 of 48 sites of Ni and 12 of 44 of Ir, against 4% of all others.", "At Ti1, Ti2, Ni1, Ni2, Ni3, Ni4 and Ni5, a coarser mesh of k-points may change the gradient by up to a quarter, or by 0.04 × 10²¹ V/m² where it is small.", "At Ti1 the asymmetry comes out as 0.00, and 49Ti's coupling and highest NQR line as 0.197 and 0.042 MHz. Only Vzz is given as a value, and it shows only that the gradient is near zero, since in a metal so small a one may be mostly the k-mesh's noise.", "The remaining notes are on the crystal's structure and ground state.", "The magnetic order is undecided, since the lowest states are too close to rank with confidence."]}, "run_times": {"this_property": ["Our DFT code, r²SCAN single point with electric field gradients, 2 runs (16 atoms, spin-polarised): 49 s (484 k-points) and 94 s (972 k-points) on 16 vCPUs (AMD EPYC)."]}}